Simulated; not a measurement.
{"step": "O–H → H on another O, sought towards the channel's middle, in a cell of charge +1", "site": "one of the stack's own O atoms", "place": "5.5 Å into the amorphous HfO₂ from interface 1, amorphous In₃GaZn₂O₈ under amorphous HfO₂", "stack": "amorphous HfO₂ on amorphous In₃GaZn₂O₈", "series": ["a proton's hop in amorphous HfO₂, towards the channel's middle, in a stack of amorphous HfO₂ on amorphous In₃GaZn₂O₈, by its depth at interface 1, amorphous In₃GaZn₂O₈ under amorphous HfO₂"], "model": "The clean cell has 260 atoms and is 11.0 × 11.0 Å in the plane. It repeats 14 Å of amorphous In₃GaZn₂O₈ and 12 Å of amorphous HfO₂, with no vacuum. The periodic stack has 14 Å of amorphous In₃GaZn₂O₈ and 12 Å of amorphous HfO₂, with two abrupt interfaces and no hydrogen. Both glasses were melted and quenched together, with walls to keep their cations from mixing, on the learned potential NEP89, and then annealed on the learned potential PET-MAD, while a restraint kept the layers from polarising along the normal. This one was chosen from 8 that r²SCAN relaxed, by their energies, gaps, built-in fields and odd coordinations. It was quenched as InGaZnO₄, and In then replaced half of the Ga, evenly in depth and on the sites with more neighbours. r²SCAN aged it by keeping whichever of 812 local disturbances lowered it, and relaxed its atoms and its period at a fixed area. The glass rearranged on that replacement, with atoms moving by up to 2.3 Å, so a site may have other neighbours than in the InGaZnO₄ stack. The disorder of so small a cell leaves a built-in field of about 0.4 V/nm in the amorphous In₃GaZn₂O₈, in r²SCAN. It is one model of many possible local structures.", "method": "Plane-wave PAW DFT in our DFT code, with waves that fade out about a cutoff of 510 eV and end at 561, the one k-point (¼, ¼, ¼) and 0.01 eV of Gaussian smearing. A model of springs sketched routes for this step, with its possible partners and the sides from which they meet. A learned potential followed those, and proposed 4 routes. The meta-GGA r²SCAN took a single point at each one's top, and relaxed the ends of the lowest 3, with all atoms free in a fixed lattice. It ran a climbing-image nudged elastic band of five inner images on 3 of them, and the one with about the lowest top is given, with a preference for the named bonds and for low ends. The screened hybrid HSE06 then relaxed that route's ends and band again. The values in the double range-separated hybrid HISS are single points on HSE06's structures. A charge's periodic images are removed by this study's own solution of Komsa and Pasquarello's model for layered dielectrics. A band edge is the bulk's in the same functional, lined up by the potential in its layer. Every functional's start, top and end were solved with a search for lower electronic states. This is one step at one site of one model, and another mechanism can be lower. The energies have no vibrations, tunnelling or temperature.", "known_errors": "Against 10 measured activation energies of H₂'s reaction with dangling bonds and of the H's loss, with zero-point terms, HSE06 was 0.35 eV off on average (16% of their size). That missed our marks, but beat predicting no change between like cases. The others' mean misses were: HISS 0.36 eV (17%), r²SCAN 0.39 eV (18%). At the Si and Ge of a channel, its barriers counted from H₂ in the gas were on average 0.33 eV too low (21%), and its energies to free an H atom 0.48 eV too high (18%). Some of the measured barriers count from H₂ dissolved in the oxide, which could move that first error by 0.1 eV (6%) either way. Those are all in Si, SiGe, SiC or SiO₂, and no other material's, passivant's or step's energy was checked. In 162 cases drawn at random, a wider search from another seed found a top over 0.1 eV lower in r²SCAN for 11, by up to 1.05 eV (65% of its barrier). In 124 cases, VASP's r²SCAN barrier on the same structures differed by 0.01 eV on average (0.9%).", "notes": ["In r²SCAN an atom over 5 Å away moves by over 0.4 Å between the ends, so the energies may include a change in the stack itself.", "In r²SCAN another route's end, with the products placed otherwise, lies 0.17 eV under this one's, so the barrier from there is that much higher.", "The two paths differ in whether In5–O195, In5–O260 and Hf144–O195 change, so some of the functionals' spread may come from that."], "conventions": "The reaction energy is the end's less the start's. Each is this route's own local minimum, with the reactants or the products side by side, and their lowest form can lie well under it. Atoms keep their numbers in the clean stack, but for added ones and the site's own H, which follow those, and z runs across the layers. Each near atom is given in one periodic image, so a bond may cross the cell's edge. An IAO charge is an atom's charge in our DFT code's intrinsic atomic orbitals. This thin cell's gap is wider than the bulk's, so it can hold a carrier on atoms that it would leave in a thick layer.", "bonds_in_HSE06": {"broken": ["O140–H261"], "formed": ["O190–H261"]}, "barrier_eV": {"HSE06": 0.31, "HISS": 0.38, "r²SCAN": 0.29}, "reverse_barrier_eV": {"HSE06": 0.19, "HISS": 0.24, "r²SCAN": 0.17}, "reaction_energy_eV": {"HSE06": 0.13, "HISS": 0.14, "r²SCAN": 0.13}, "agreement_of_the_functionals": {"spread_of_the_barrier": "0.09 eV, or 29% of HSE06's barrier", "all_give_the_reaction_energy_one_sign": true}, "paths": {"HSE06": {"distance_along_it_angstrom": [0.0, 0.3, 0.56, 0.82, 1.1, 1.39, 1.65], "uncorrected_energy_eV": [0.0, 0.01, 0.1, 0.31, 0.2, 0.14, 0.13], "lengths_angstrom": {"O140–H261": [0.98, 0.99, 1.03, 1.27, 1.59, 1.78, 1.89], "O190–H261": [1.81, 1.74, 1.52, 1.19, 1.02, 0.99, 0.99]}}, "r²SCAN": {"distance_along_it_angstrom": [0.0, 0.31, 0.69, 0.98, 1.37, 1.73, 2.11], "uncorrected_energy_eV": [0.0, 0.01, 0.02, 0.04, 0.3, 0.18, 0.14], "lengths_angstrom": {"In5–O195": [2.47, 2.69, 3.04, 3.22, 3.22, 3.23, 3.26], "In5–O260": [3.09, 2.91, 2.65, 2.51, 2.5, 2.51, 2.47], "O140–H261": [0.99, 0.99, 0.99, 1.0, 1.28, 1.66, 1.89], "Hf144–O195": [3.04, 2.9, 2.67, 2.56, 2.55, 2.55, 2.52], "O190–H261": [1.79, 1.77, 1.75, 1.66, 1.19, 1.01, 0.99]}}}, "hydrogen's_vibrations_in_r²SCAN": {"moving_atoms_with_all_others_held": ["H261"], "harmonic_modes_per_cm": {"start": [859, 1100, 3135], "top": ["839i", 1292, 1559], "end": [846, 1017, 3233]}, "zero_point_energy_to_add_eV": {"barrier": {"H": -0.139, "D": -0.098}, "reverse_barrier": {"H": -0.139, "D": -0.098}, "reaction_energy": {"H": 0.0, "D": 0.0}}}, "rates": {"about": "Estimates as (kT/h) exp(−barrier/kT), with any zero-point term above, and with no entropy or tunnelling. They are for atoms that already lie as at that end, so the supply of a reactant isn't in them. A barrier under 0.15 eV has none, nor has a path with no top between its ends, or an end that is held or that lies over a dip. The isotope ratio is from the harmonic partition functions of the modes above. An error of 0.1 eV is a factor of 18 at 125 °C, and of 6 at 400 °C.", "forward at 125 °C": {"log10_per_second": {"HSE06": 10.8, "HISS": 9.9, "r²SCAN": 11.0}, "spread_in_decades": 1.1, "rate_over_that_with_D_for_every_moving_H": 3.5}, "forward at 400 °C": {"log10_per_second": {"HSE06": 11.9, "HISS": 11.3, "r²SCAN": 12.0}, "spread_in_decades": 0.7, "rate_over_that_with_D_for_every_moving_H": 2.3}}, "electrons_in_HSE06": {"gap of amorphous In₃GaZn₂O₈, eV": 2.26, "start": {"iao_charges": {"H261": 0.36, "O140": -0.76, "O190": -0.83}}, "top": {"iao_charges": {"H261": 0.35, "O140": -0.8, "O190": -0.81}}, "end": {"iao_charges": {"H261": 0.37, "O140": -0.83, "O190": -0.77}}}, "ends_in_HSE06": {"start": [{"atom": "H261", "bonds_angstrom": {"O140": 0.983, "Hf179": 2.44}, "bond_angles_degrees": [105.5]}, {"atom": "O140", "bonds_angstrom": {"H261": 0.983, "Hf154": 2.24, "Hf159": 2.291, "Hf165": 2.305}, "bond_angles_degrees": [97.9, 100.3, 104.9, 111.7, 115.4, 126.1]}, {"atom": "O190", "bonds_angstrom": {"Hf168": 2.082, "Hf179": 2.094, "Hf171": 2.35}, "bond_angles_degrees": [111.3, 123.6, 124.7]}], "end": [{"atom": "H261", "bonds_angstrom": {"O190": 0.986}}, {"atom": "O140", "bonds_angstrom": {"Hf154": 2.152, "Hf165": 2.172, "Hf159": 2.193}, "bond_angles_degrees": [102.4, 106.2, 110.2]}, {"atom": "O190", "bonds_angstrom": {"H261": 0.986, "Hf179": 2.172, "Hf168": 2.212, "Hf171": 2.539}, "bond_angles_degrees": [81.9, 91.3, 95.1, 106.5, 126.7, 126.8]}]}, "near_atoms_in_HSE06_angstrom": {"start": {"H261": [0.3, 0.02, 0.27], "O190": [-0.76, 0.05, -1.19], "O140": [0.87, -0.3, 1.0], "Hf179": [-0.02, -1.91, -1.19], "O129": [1.87, -0.37, -1.5], "O120": [-1.56, 1.31, 1.3], "O214": [0.69, 2.48, -0.24], "O127": [-0.91, -2.27, 0.77], "Hf154": [0.06, 1.02, 2.62], "Hf168": [-2.57, 0.63, -0.34], "Hf171": [0.81, 1.56, -2.07], "Hf159": [3.12, 0.03, 0.7], "Hf165": [0.88, -2.42, 1.9], "O217": [2.1, 1.58, 2.09], "O187": [1.53, -2.99, -0.04], "O71": [-0.49, -1.16, 3.13], "O255": [-2.12, 2.49, -1.05], "O193": [-1.62, -2.25, -2.52], "O131": [2.93, -1.56, 1.94], "O73": [-3.94, -0.25, -1.65], "O205": [1.35, 0.41, 4.15]}, "top, those over 0.1 Å from the start": {"H261": [0.0, 0.0, 0.0], "O190": [-0.68, 0.04, -0.98], "O140": [0.77, -0.34, 0.95], "O129": [1.98, -0.29, -1.46], "Hf159": [3.0, 0.0, 0.61]}, "end, those over 0.1 Å from the start": {"H261": [-0.3, 0.31, -0.26], "O190": [-0.81, 0.09, -1.07], "O140": [0.88, -0.4, 1.03], "Hf179": [0.04, -1.91, -1.11], "Hf154": [0.08, 0.92, 2.53], "Hf168": [-2.77, 0.67, -0.24], "Hf171": [0.91, 1.62, -2.14], "Hf159": [3.02, -0.01, 0.73]}}, "other_routes_in_r²SCAN": ["Its top lies 0.10 eV over the given one's.", "Its top lies 0.18 eV over the given one's."], "run_times": ["r²SCAN relaxation in our DFT code (260 atoms): 135 s on 16 vCPUs (AMD EPYC).", "r²SCAN single point with a search for lower states in our DFT code, 4 runs (260 to 261 atoms): 209 to 373 s each on 32 vCPUs (AMD EPYC).", "sketches of the reaction's routes from a model of springs: 4 s on 2 vCPUs (AMD EPYC).", "searches for saddles and their ends with a learned potential, and not DFT (261 atoms): 22 s on one shared H100.", "r²SCAN single point in our DFT code, 4 runs (261 atoms): 99 to 132 s each on 16 vCPUs (AMD EPYC).", "r²SCAN relaxation of a reaction's end in our DFT code, 6 runs (261 atoms): 274 to 306 s each on 16 vCPUs (AMD EPYC).", "r²SCAN elastic band in our DFT code, 3 runs (261 atoms): 741 to 801 s each on 32 vCPUs (AMD EPYC).", "HSE06 relaxation in our DFT code (260 atoms): 35 s on one H200.", "HSE06 single point with a search for lower states in our DFT code (260 atoms): 1,199 s on 32 vCPUs (AMD EPYC).", "HSE06 relaxation of a reaction's end in our DFT code (261 atoms): 24 s on one H100.", "HSE06 relaxation of a reaction's end in our DFT code (261 atoms): 29 s on one H200.", "HSE06 elastic band in our DFT code (261 atoms): 115 s on one H100.", "HSE06 single point with a search for lower states in our DFT code, 3 runs (261 atoms): 59 to 64 s each on one H200.", "HISS single point with a search for lower states in our DFT code (261 atoms): 83 s on one H100.", "HISS single point with a search for lower states in our DFT code (260 atoms): 1,479 s on 32 vCPUs (AMD EPYC).", "HISS single point with a search for lower states in our DFT code, 2 runs (261 atoms): 83 to 112 s each on one H200.", "r²SCAN displacements of hydrogen in our DFT code, 3 runs (261 atoms): 303 to 381 s each on 16 vCPUs (AMD EPYC)."]}